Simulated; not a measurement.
{"formula": "Ir3Ge", "space_group": "I4/mcm", "property": "surface energy and work function", "of": {"face": "(1 1 0)", "termination": "half a plane of Ir, with Ir at 0.47 Å beneath it as cut"}, "method": {"name": "r²SCAN on a slab", "program": "dft", "known_error": "In our r²SCAN tests, work functions were 0.2 eV too low on average and up to 0.7 (37 faces of 16 crystals), and five elements' mean surface energies within 21% of measurement; compounds' are untested."}, "notes": ["The surface stress is rough: in our test on one face of a metal, it went from 0.8 to 1.9 N/m with the mesh and the thickness.", "The cut leaves half of one plane on each side, and a face that ends in a whole plane can have very different values.", "The cut breaks 39.3 Ir–Ir (2.72 to 2.81 Å) and 26.2 Ir–Ge (2.64 to 3.11 Å) bonds per nm², for the two new faces together.", "The slab is bare and stoichiometric. A learned potential (PET-OMat) chose its cut and starting positions, from which r²SCAN relaxed it. A reconstruction may have been missed, and no other thickness was tried.", "The values leave out spin–orbit coupling."], "values": {"surface_energy_J_per_m2": 2.62, "work_function_eV": 4.9, "tensile_surface_stress_averaged_over_directions_N_per_m": 0.9, "outer_atoms_move_out_from_slab_middle_A": {"Ir": -0.34}}, "structure": {"cell": {"a": 5.283, "c": 8.183}, "sites": [["Ir", "4a", 0, 0, 0.25], ["Ir", "8h", 0.1873, 0.6873, 0], ["Ge", "4b", 0, 0.5, 0.25]], "relaxed_in": "r²SCAN", "starting_structure": "a calculated one from the Open Quantum Materials Database", "slab": {"atoms": 24, "thickness_A": 11.2, "surface_cell": {"a": 5.54, "b": 5.54, "gamma": 95.2}}}, "ground_state": {"method": "r²SCAN", "program": "dft", "energy_above_hull_meV_per_atom": 71, "magnetic_order": "none"}, "notes_on_the_results": {"notes": ["Another cut of this face gives 2.76 J/m², as the mean of its two sides.", "Another cut of this face gives 2.69 J/m²."]}, "run_times": {"this_property": ["The learned potential PET-OMat, first guess at the structure, which DFT may not use (8 atoms): 10 s on 4 vCPUs (AMD EPYC).", "The learned potential PET-OMat, screening and relaxations of candidate slabs, 3 runs (at most 112 atoms): from 31 s (1 face) to 3.2 min (12 faces) on 16 vCPUs (AMD EPYC), summing to 4.7 min.", "r²SCAN relaxation in a fixed cell, 5 runs (24 atoms, 49 k-points, cell with vacuum): from 33 s to 62 s (both of those: 5 steps) on 16 vCPUs, summing to 3.9 min.", "r²SCAN single point, 4 runs: from 55 s (8 atoms, 1,650 k-points) to 3.2 min (24 atoms, 110 k-points, cell with vacuum) on 4 vCPUs, summing to 6.5 min.", "r²SCAN single point, 4 runs (24 atoms, cell with vacuum): from 24 s (121 k-points) to 59 s (100 k-points) on 16 vCPUs, summing to 2.4 min.", "Together these used 3.4 vCPU-hours.", "These runs were for 5 cuts of its faces together."]}}